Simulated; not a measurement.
{"formula": "Cs2LiFe(CN)6", "space_group": "Fm-3m", "property": "dielectric response", "method": {"name": "r²SCAN finite displacements for the vibrations and the Born charges, by forces and Berry phases, and HSE06 perturbation theory for the electronic permittivity, at 0 K, in its magnetic order and averaged over that order's domains", "program": "dft", "known_error": "In our tests of this method on magnetic insulators in which HSE06 gave a value, most of them with a U, the electronic permittivity was typically 5% from the measured one (12 crystals, whose mean errors reached 10%), and the static one typically 7% (15, many measured at room temperature, whose mean errors reached 21%)."}, "notes": ["Perturbation theory here doesn't take r²SCAN with spin, so the electronic permittivity is HSE06's, on the same structure.", "The indices and the reflectance, at normal incidence, hold well below the gap and above the vibrations, and the polarisability is by Clausius and Mossotti's relation.", "Tensors have x along a and y in the plane of a and b, and a Born tensor is that of the atom at its site's listed position, with a row for each direction of the field.", "The listed frequencies are harmonic, at Γ and transverse, with each degenerate set given once, and a negative one is imaginary. Stability away from Γ wasn't calculated.", "The remaining notes are on the crystal's structure and ground state.", "r²SCAN can choose the wrong magnetic order, or give one to a crystal that really has none."], "caution": "Some of these results are doubtful; see the notes after them.", "structure": {"cell": {"a": 10.53}, "sites": [["Cs", "8c", 0.25, 0.25, 0.25], ["Li", "4a", 0, 0, 0], ["Fe", "4b", 0.5, 0.5, 0.5], ["C", "24e", 0.3189, 0, 0], ["N", "24e", 0.2084, 0, 0]], "relaxed_in": "r²SCAN", "starting_structure": "a measured one from the Crystallography Open Database"}, "values": {"static_permittivity": null, "electronic_permittivity": 2.57, "ionic_permittivity": null, "refractive_index": 1.6, "principal_refractive_indices": [1.604, 1.604, 1.604], "birefringence": 0.0, "reflectance_below_the_gap": 0.054, "electronic_polarisability_Å3_per_formula_unit": 24.0, "static_permittivity_tensor": null, "electronic_permittivity_tensor": [[2.57, 0, 0], [0, 2.57, 0], [0, 0, 2.57]], "born_charges_e": [{"site": "Cs", "mean": 1.28}, {"site": "Li", "mean": 1.5}, {"site": "Fe", "mean": -0.05}, {"site": "C", "mean": 0.16, "tensor": [[0.36, 0, 0], [0, 0.06, 0], [0, 0, 0.06]]}, {"site": "N", "mean": -0.83, "tensor": [[-1.1, 0, 0], [0, -0.69, 0], [0, 0, -0.69]]}], "infrared_active_frequencies_cm-1": [41, 177, 322, 426, 547, 2170], "permittivity_that_each_adds": null, "other_optical_frequencies_cm-1": [-33, 35, 130, 194, 326, 411, 431, 437, 474, 2177, 2195], "highest_polar_longitudinal_frequency_cm-1": 2173}, "ground_state": {"method": "r²SCAN", "program": "dft", "energy_above_hull_meV_per_atom": 117, "magnetic_order": "ferromagnetic", "kind_of_order_is_decided_in_this_method": false}, "notes_on_the_results": {"notes": ["The static permittivity is too unsure to count as a result. It rests on a polar vibration so soft, at 41 cm⁻¹, that a small error in the forces would change it by more than a fifth. As calculated, the static permittivity would be 9.37.", "The lowest optical vibration's kinetic energy is 76% N and 24% C, and the highest one's 56% C and 44% N.", "The lowest vibration at Γ, at 33i cm⁻¹, is too near zero to tell whether the crystal would distort.", "Where the gap without exact exchange is narrow or closed, as it is here, HSE06's electronic permittivity can be far off.", "Whether it has a gap depends on its magnetic state, since it is a metal in at least one other that was tried.", "The structure's symmetry forbids piezoelectricity.", "For comparison, the crystal was relaxed again and calculated wholly in PBEsol, with a U of 3.5 eV on Fe. Its volume there is 0.9% smaller. Its gap on the k-mesh is then 1.94 eV. That gives a mean electronic permittivity of 2.76 and no firm static one, with the lowest vibration at 37i cm⁻¹. That relaxation, and any run in PBEsol with phonons or Berry phases, count in this record's times, but not in its values.", "The remaining notes are on the crystal's structure and ground state.", "Learned potentials relaxed some other structures of this formula and put them higher, and DFT didn't calculate them, so one may still be lower.", "The magnetic order is undecided, since the lowest states are too close to rank with confidence.", "The gap depends on the order: in r²SCAN and on the same k-points, another state, with opposed spins and no net moment, has a gap that is 0.13 eV wider.", "A distortion to a lower symmetry strains the crystal by up to 1.3% and shifts atoms by up to 0.03 Å, which is averaged out in the structure that is given.", "Without a U, the gap in r²SCAN of a compound with moments on an open d shell can be several times too narrow."]}, "run_times": {"this_property": ["r²SCAN finite-difference Γ-point phonons with their ground state, 2 runs (16 atoms, spin-polarised): 4.8 min (108 k-points) and 13 min (7×7×7 k-mesh) on 16 vCPUs (Intel Xeon).", "r²SCAN single point with Berry-phase polarisation (16 atoms, 5×5×5 k-mesh, spin-polarised): 45 s on 4 vCPUs (Intel Xeon).", "r²SCAN single point with Berry-phase polarisation, 12 runs (16 atoms, 5×5×5 k-mesh, spin-polarised): 24 to 45 s each on 16 vCPUs (Intel Xeon), summing to 6.7 min.", "HSE06 single point (16 atoms, 3×3×3 k-mesh, spin-polarised): 30 s on 16 vCPUs (Intel Xeon).", "HSE06 DFPT permittivity and Born charges with their ground state (16 atoms, 3×3×3 k-mesh, further k-points of its own for the field's response, spin-polarised): 5.2 min on 32 vCPUs (Intel Xeon).", "PBEsol+U single point, 3 runs (spin-polarised): from 14 s (16 atoms, 5×5×5 k-mesh) to 19 s (32 atoms, 25 k-points) on 4 vCPUs (AMD EPYC), summing to 50 s.", "PBEsol+U single point (32 atoms, 108 k-points, spin-polarised): 12 s on 16 vCPUs (AMD EPYC).", "PBEsol+U search for the lowest filling of the orbitals (32 atoms, 4 k-points, spin-polarised, light settings): 45 s on 4 vCPUs (AMD EPYC).", "PBEsol+U relaxation (32 atoms, 25 k-points, spin-polarised, 8 steps): 16 s on 16 vCPUs (AMD EPYC).", "PBEsol+U single point with band energies (16 atoms, 5×5×5 k-mesh, bands at 35 k-points, spin-polarised): 9 s on 16 vCPUs (AMD EPYC).", "PBEsol+U single point with band energies (16 atoms, 5×5×5 k-mesh, bands at 19 k-points, spin-polarised): 21 s on 4 vCPUs (AMD EPYC).", "PBEsol+U DFPT Γ-point phonons, permittivity and Born charges with their ground state (16 atoms, 4×4×4 k-mesh, 4×4×4 k-mesh for the field's response in a reduced basis, 8×8×8 k-mesh for the sum of the electric susceptibility, spin-polarised): 5.4 min on 16 vCPUs (Intel Xeon).", "Together these used 11 vCPU-hours."]}}